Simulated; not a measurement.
{"formula": "AmReH9", "space_group": "P6_3/mmc", "property": "band gap", "method": {"name": "HSE06, without phonons or spin–orbit coupling", "program": "our DFT code", "known_error": "We have no test on such magnets, and in our tests on four magnetic dioxides of actinides HSE06 missed the measured gap by 0.3 eV on average."}, "notes": ["With americium this gap may depend on the code: in our one test, of its diiodide, VASP's was 0.4 eV narrower than our DFT code's.", "Spin–orbit coupling, which is left out, splits the 5f bands of americium, and may change this gap markedly.", "HSE06 with spin–orbit coupling isn't set up here for magnets.", "The remaining notes are on the crystal's structure and ground state.", "Nearly all the compounds of Am from which the hull is built are copies of like elements' compounds, so a missing competing phase is likelier than usual.", "A partly filled 5f shell has several states in r²SCAN, and a calculation can end in one that is up to 0.1 eV per atom above the lowest, with another gap and another ranking of the magnetic orders. In our tests against measurement, r²SCAN bound trivalent americium too weakly, by about 0.8 eV for each Am atom, and tetravalent by 0.4. So it can make americium divalent where it really isn't.", "The ground state's moments on americium are the spins alone, without the orbital moments that spin–orbit coupling brings. In trivalent americium, the usual kind, the orbital moment cancels the spin, so americium may really have no moment.", "r²SCAN puts the filled 5f levels of americium too high and the empty ones too low, so the real gap may be much wider than r²SCAN's.", "r²SCAN can choose the wrong magnetic order, or give one to a crystal that really has none."], "caution": "The crystal's structure or ground state is in some doubt; see the notes after the results.", "structure": {"cell": {"a": 4.905, "c": 9.033}, "sites": [["Am", "2a", 0, 0, 0], ["Re", "2c", "1/3", "2/3", 0.25], ["H", "6h", 0.1377, 0.2754, 0.25], ["H", "12k", 0.4758, 0.9516, 0.1171]], "relaxed_in": "r²SCAN", "starting_structure": "a guess, made by putting other elements into another crystal's structure, with its cell estimated from like compounds, by learned potentials and a fit to DFT's volumes"}, "values": {"band_gap_eV": 1.32, "gap_type": "direct", "valence_top_at": "Γ", "conduction_bottom_at": "Γ", "least_direct_gap_eV": 1.32, "band_gap_with_spin_orbit_eV": null}, "ground_state": {"method": "r²SCAN", "program": "our DFT code", "energy_above_hull_meV_per_atom": 0, "band_gap_eV": 0.31, "band_gap_with_spin_orbit_eV": 0.0, "magnetic_order": "ferromagnetic", "kind_of_order_is_decided_in_this_method": false}, "notes_on_the_results": {"notes": ["Both edges belong to the majority spin.", "The remaining notes are on the crystal's structure and ground state.", "The magnetic order is undecided, since the lowest states are too close to rank with confidence.", "The gap depends on the order: in r²SCAN and on the same k-points, another state, with opposed spins and no net moment, has a gap that is 0.33 eV wider."]}, "run_times": {"this_property": ["Our DFT code, HSE06 single point with band energies (22 atoms, 75 k-points, bands at 5 k-points, spin-polarised): 3.1 min on 16 vCPUs (Intel Xeon).", "Our DFT code, PBEsol+U single point (22 atoms, 18 k-points, spin-polarised): 12 s on 4 vCPUs (Intel Xeon).", "Our DFT code, HSE06 single point (22 atoms, 75 k-points, spin-polarised): 50 s on 16 vCPUs (Intel Xeon).", "Together these used 64 vCPU-minutes."]}}